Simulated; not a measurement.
{"formula": "CaLaPd4Ga2", "space_group": "P-6m2", "property": "orbital make-up of the electronic states", "method": {"name": "r²SCAN, with Löwdin's projections of the states", "program": "our DFT code", "known_error": "In our tests on 61 crystals, our DFT code and VASP agreed within 0.05 eV on a centre and 1 point on a share nine times in ten, but another choice of orbitals often changes a share by 10 to 60% of itself, and typically moves a centre by 0.1 eV, or by 0.3 for an early metal's d and 0.7 for a metal's p."}, "notes": ["Our DFT code projects the states on free atoms' orbitals, made orthogonal by Löwdin's method, and our own script averages over energy, so counts and shares are approximate.", "A shell's centre is the mean energy of the middle 80% of its filled states, over all its element's atoms, and its marks are the means around their 10% and 90% points. Its count includes its share of the bonds, so a formally empty shell has one too.", "Energies are from the Fermi level, and states are counted down to −12 eV, or −17 for La 5d, Ga 4s and Ga 4p. A shell may have gaps between its marks, so its centre is a mean and needn't be a level. Weight in a distant band can pull a mark far out, and the centre too.", "Densities of states are of both spins, and are converged to about 5%, except beside narrow peaks and in dips. Those at the Fermi level are averaged over about 0.1 eV, so beside a steep edge they take in its tail.", "The rest of the states lies in shells that aren't named, such as most elements' outer s, or in no orbital, as between the atoms. Most metals' empty p shells aren't projected on, so their neighbours' counts and shares take in part of that weight.", "The empty d shell of Ca is projected on for the shares, and not for the counts.", "The d shells of Ca and La are wide enough to take in part of the neighbours' states, so their weight in the filled states and at the Fermi level can be too high.", "The f shell of La is empty in the free atom, so its count is mixed in from other states, and its weight in the filled states and at the Fermi level depends much on the projection."], "values": {"filled_shells": {"La 5d": {"electrons_per_atom": 2.0, "centre_eV": -2.56, "lower_mark_eV": -5.9, "upper_mark_eV": -0.3}, "La 4f": {"electrons_per_atom": 0.2, "centre_eV": -2.41, "lower_mark_eV": -4.4, "upper_mark_eV": -0.3}, "Pd 4d": {"electrons_per_atom": 9.3, "centre_eV": -3.27, "lower_mark_eV": -4.6, "upper_mark_eV": -2.1}, "Ga 4s": {"electrons_per_atom": 1.3, "centre_eV": -6.7, "lower_mark_eV": -8.0, "upper_mark_eV": -1.7}, "Ga 4p": {"electrons_per_atom": 2.2, "centre_eV": -2.87, "lower_mark_eV": -4.9, "upper_mark_eV": -0.4}}, "states_at_the_fermi_level_per_eV_per_atom": 0.47, "mean_states_per_eV_per_atom_in_ranges_from_the_fermi_level": {"−1.5 to 0 eV": 0.4, "−0.3 to 0 eV": 0.47, "0 to 0.3 eV": 0.48, "0 to 1.5 eV": 0.59}, "shares_at_the_fermi_level_percent": {"Ga 4p": 32, "La 5d": 19, "Pd 4d": 19, "Ca 3d": 7, "Ga 4s": 3, "La 4f": 2, "the rest": 18}, "states_at_the_fermi_level_per_eV_per_atom_of_its_element": {"Ca 3d": 0.27, "La 5d": 0.74, "La 4f": 0.076, "Pd 4d": 0.18, "Ga 4s": 0.052, "Ga 4p": 0.61}}, "structure": {"cell": {"a": 4.387, "c": 9.578}, "sites": [["Ca", "1a", 0, 0, 0], ["La", "1d", "1/3", "2/3", 0.5], ["Pd", "2g", 0, 0, 0.3128], ["Pd", "2h", "1/3", "2/3", 0.1803], ["Ga", "2i", "2/3", "1/3", 0.2424]], "relaxed_in": "r²SCAN", "starting_structure": "a calculated one from the Open Quantum Materials Database"}, "ground_state": {"method": "r²SCAN", "program": "our DFT code", "energy_above_hull_meV_per_atom": 46, "magnetic_order": "none"}, "notes_on_the_results": {"notes": ["Within 1.5 eV of the Fermi level the density of states, per eV and atom and averaged over about 0.1 eV, is highest (0.72) at +1.10 eV. Within 1.5 eV of the Fermi level it is lowest (0.33) at −0.95 eV."]}, "run_times": {"this_property": ["Our DFT code, r²SCAN single point with density of states, 2 runs (8 atoms, 324 k-points, 2,023-point k-mesh for the density of states): 64 to 66 s each on 4 vCPUs (AMD EPYC).", "Of these, the runs added for the analysis of the shells (methods run: r²SCAN) used 4.3 vCPU-minutes.", "Of these, the runs added for the analysis of the Fermi level (methods run: r²SCAN) used 4.4 vCPU-minutes.", "A calculation may also rest on runs that weren't added for it."]}}